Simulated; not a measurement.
{"formula": "Pd4InSn12", "space_group": "Im-3", "property": "optical response and colour of a metal", "method": {"name": "r²SCAN", "program": "dft", "known_error": "In our tests on 21 metals, its reflectance near 633 nm missed the measured one by 4 percentage points in the median, but by 19 to 28 in copper, TiN and AuAl₂, and in an earlier test by 38 in VN."}, "notes": ["The spectrum is that of independent particles, without local fields or spin–orbit coupling. The free electrons' damping isn't calculated, but taken as 0.1 eV. The transitions between bands are smeared by 0.1 eV, and their lifetimes, which would smooth peaks and dips, are left out.", "A reflectance is a flat surface's at normal incidence, and the colour is that of its mirror reflection in daylight. They and ε are means over polarisations. The film is free-standing and has that mean ε, and the sunlight is AM1.5G. The sphere is far smaller than the wavelength, and a value for a range is a mean over photon energy.", "The lowest plasmon is taken as the first energy at which ε₁ rises through zero with an ε₂ under 2, or under 5 if that zero is sharp. The strongest peak of energy loss can lie far higher. Over 8 eV ε₁ often grazes zero, so the plasmon can be many eV wide, and another zero could have counted. Its energy hasn't been tested against measurement.", "The remaining notes are on the crystal's structure and ground state.", "r²SCAN puts grey tin, the reference for Sn, about 0.1 eV per atom too far below white tin, the metal (against the real difference in Mehl et al., arXiv:2010.07168). So a metal's formation energy can be about 0.1 eV too high for each Sn atom, as our fit to measured intermetallics also finds, with a wide scatter. That changes its energy above the hull only where elemental Sn is a competing phase."], "structure": {"cell": {"a": 9.486}, "sites": [["Pd", "8c", 0.25, 0.25, 0.25], ["In", "2a", 0, 0, 0], ["Sn", "24g", 0, 0.1581, 0.3407]], "relaxed_in": "r²SCAN", "starting_structure": "a calculated one from the Alexandria database"}, "values": {"unscreened_plasma_energy_of_free_electrons_eV": 3.48, "lowest_plasmon_eV": 13.12, "interband_onset_eV": null, "reflectance_percent": {"450 nm": 70, "550 nm": 71, "633 nm": 71, "650 nm": 71}, "permittivity_at_633_nm": {"ε1": -16, "ε2": 26}, "interband_ε2": {"0.5 eV": 171, "0.75 eV": 108, "1 eV": 83, "1.25 eV": 41, "1.5 eV": 30, "2 eV": 25, "3 eV": 11, "5 eV": 3.8}, "plasmonic_quality_−ε1/ε2_at_633_nm": 0.61, "colour_CIELAB": {"L*": 87, "a*": -1, "b*": 0, "C*": 1}, "sunlight_absorbed_by_an_opaque_piece_percent": 26, "daylight_through_a_10_nm_film_percent": 16, "absorption_of_a_small_sphere_in_water_um2_per_um3": {"400 to 700 nm": 11, "700 to 1350 nm": 2.9}, "mean_interband_ε2_from_800_to_2500_nm": 80}, "ground_state": {"method": "r²SCAN", "program": "dft", "energy_above_hull_meV_per_atom": 98, "magnetic_order": "none"}, "notes_on_the_results": {"notes": ["With the transitions between bands, the lowest plasmon lies at 13.12 eV, where the mean ε₁ rises through zero and ε₂, with the free electrons' part, is 0.76.", "The mean ε₂ of the transitions between bands is already over 1 at 0.3 eV, the lowest energy that is looked at, so no onset is given. A clear window, in which it stays under 1 just above the plasmon, is looked for only where the plasmon lies under 5 eV.", "The absorption of a small sphere of it in water has no strong, clear peak between 0.5 and 5 eV, but rises to 139 μm² per μm³ by 5 eV. The sphere's plasmon needs ε₁ near −3.5 and a small ε₂."]}, "run_times": {"this_property": ["r²SCAN single point with independent-particle optics (17 atoms, 6×6×6 k-mesh, 268 bands, k·p interpolation between the k-points): 4.2 min on 4 vCPUs (Intel Xeon)."]}}